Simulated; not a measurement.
{"formula": "VTe4O12", "space_group": "P1", "property": "band gap", "method": {"name": "HSE06, without phonons or spin–orbit coupling, but for the values that name the coupling", "program": "dft", "known_error": "In our tests on seven magnetic oxides of Ti or V, HSE06's gap was 0.9 to 2.2 eV wider than the measured one."}, "notes": ["Whether the gap is direct is judged in the zone of the magnetic cell, which is twice as large as the crystal's primitive cell and folds its bands.", "Excitations within a partly filled d shell can absorb light far below this gap.", "That is with the moments along c, and is only an estimate, since a magnet's band edges may be other states in the two methods.", "The remaining notes are on the crystal's structure and ground state.", "r²SCAN can choose the wrong magnetic order, or give one to a crystal that really has none."], "caution": "The crystal's structure or ground state is in some doubt; see the notes after the results.", "structure": {"cell": {"a": 5.029, "b": 5.789, "c": 8.09, "alpha": 77.93, "beta": 89.1, "gamma": 88.07}, "sites": [["V", "1a", 0.001, 0.0076, -0.0023], ["Te", "1a", 0.035, 0.3135, 0.6643], ["Te", "1a", 0.065, 0.4005, 0.2233], ["Te", "1a", 0.5016, 0.8499, 0.2148], ["Te", "1a", 0.4972, 0.7753, 0.6625], ["O", "1a", 0.1363, 0.2911, 0.9004], ["O", "1a", 0.1891, 0.0296, 0.2448], ["O", "1a", 0.1837, 0.6293, 0.6065], ["O", "1a", 0.3095, 0.8229, 0.0106], ["O", "1a", 0.322, 0.1381, 0.5961], ["O", "1a", 0.3636, 0.5389, 0.3091], ["O", "1a", 0.6392, 0.8539, 0.4345], ["O", "1a", 0.6993, 0.1201, 0.1062], ["O", "1a", 0.7066, 0.4679, 0.7091], ["O", "1a", 0.8156, 0.6999, 0.1389], ["O", "1a", 0.8848, 0.0052, 0.7862], ["O", "1a", 0.888, 0.3413, 0.4339]], "relaxed_in": "r²SCAN", "starting_structure": "a calculated one from the Alexandria database"}, "values": {"band_gap_eV": 2.58, "gap_type": "indirect, but nearly direct", "least_direct_gap_eV": 2.61, "band_gap_with_spin_orbit_eV": 2.57, "sizes_of_the_largest_moments_within_atomic_spheres_μB": {"V": 0.75}}, "ground_state": {"method": "r²SCAN", "program": "dft", "energy_above_hull_meV_per_atom": 120, "band_gap_eV": 0.97, "band_gap_with_spin_orbit_eV": 0.96, "magnetic_order": "antiferromagnetic", "kind_of_order_is_decided_in_this_method": false}, "notes_on_the_results": {"notes": ["The gap with spin–orbit coupling is HSE06's, less the 0.01 eV that the coupling takes from the gap in r²SCAN on this structure.", "The remaining notes are on the crystal's structure and ground state.", "The magnetic order is undecided, since the lowest states are too close to rank with confidence.", "The gap depends on the order: in r²SCAN and on the same k-points, another state, with a net moment of 1.0 μB per formula unit, has a gap that is 0.12 eV narrower."]}, "run_times": {"this_property": ["HSE06 single point with band energies (34 atoms, 16 k-points, bands at 5 k-points, spin-polarised): 1.9 min on 16 vCPUs (AMD EPYC)."]}}